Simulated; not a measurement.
{"formula": "EuSi(PO4)2", "space_group": "C2/m", "property": "electric field gradients and quadrupole couplings", "method": {"name": "r²SCAN", "program": "dft", "known_error": "In our tests on 74 crystals, none a known magnet or with a U, 83 quadrupole couplings lay typically 10% from the measured ones, but small ones can be far off, and in four salts with nearly degenerate d orbitals Fe's Mössbauer splittings were mostly 1.6 to 3 times too large."}, "notes": ["The gradients are for atoms at rest. Vzz is the tensor's principal value of largest size. A coupling is the size of eQVzz/h, for the isotope's tabulated quadrupole moment Q (Stone, IAEA, INDC(NDS)-0833, 2021). A site's number counts its element's sites in the structure's order.", "Spin–orbit coupling is left out, which can move the gradients at and beside Eu. In our tests it moved some heavy elements' by next to nothing, and Bi's in Bi₂Se₃ by over half.", "We haven't compared a gradient at Eu with measurement, so the known error doesn't cover it.", "The gradients are those of the magnetic state, whose order, uneven filling of the orbitals or slight distortion can give a site a gradient or an asymmetry that the structure's symmetry forbids. Where it makes a site's atoms differ, the largest is given. An NQR line leaves out the hyperfine field of that order, which would split it.", "The remaining notes are on the crystal's structure and ground state.", "r²SCAN can make the volume of a compound of divalent Eu 5% too small.", "r²SCAN puts europium's filled 4f states too high, so the real gap may be much wider than r²SCAN's.", "r²SCAN can choose the wrong magnetic order, or give one to a crystal that really has none."], "caution": "The crystal's structure or ground state is in some doubt; see the notes after the results.", "structure": {"cell": {"a": 7.776, "b": 4.972, "c": 7.269, "beta": 94.3}, "sites": [["Eu", "2a", 0, 0, 0], ["Si", "2c", 0, 0, 0.5], ["P", "4i", 0.3655, 0, 0.7017], ["O", "4i", 0.2199, 0, 0.5504], ["O", "4i", 0.314, 0, 0.8977], ["O", "8j", 0.0212, 0.2471, 0.324]], "relaxed_in": "r²SCAN", "starting_structure": "a calculated one from the Open Quantum Materials Database"}, "values": {"sites": {"Eu": {"Vzz_1e21_V_per_m2": -14.5, "asymmetry": 0.16, "isotope": "151Eu", "quadrupole_coupling_size_MHz": 318, "highest_NQR_line_MHz": 94.8}, "Si": {"Vzz_1e21_V_per_m2": -1.76, "asymmetry": 0.29}, "P": {"Vzz_1e21_V_per_m2": -2.81, "asymmetry": 0.01}, "O1": {"Vzz_1e21_V_per_m2": 12.7, "asymmetry": 0.31, "Vzz_axis": "at 12° to its shortest bond (to P)", "isotope": "17O", "quadrupole_coupling_size_MHz": 7.86, "highest_NQR_line_MHz": 2.32}, "O2": {"Vzz_1e21_V_per_m2": 7.68, "asymmetry": 0.07, "Vzz_axis": "towards a neighbouring P", "isotope": "17O", "quadrupole_coupling_size_MHz": 4.76, "highest_NQR_line_MHz": 1.43}, "O3": {"Vzz_1e21_V_per_m2": 11.1, "asymmetry": 0.4, "Vzz_axis": "at 14° to its shortest bond (to P)", "isotope": "17O", "quadrupole_coupling_size_MHz": 6.9, "highest_NQR_line_MHz": 2.01}}}, "ground_state": {"method": "r²SCAN", "program": "dft", "energy_above_hull_meV_per_atom": 32, "magnetic_order": "ferromagnetic", "kind_of_order_is_decided_in_this_method": false}, "notes_on_the_results": {"notes": ["By Löwdin's projections, O1's p orbital along the axis of Vzz holds 1.52 electrons, and the two across it 1.82 each on average; O2's p orbital along the axis of Vzz holds 1.56 electrons, and the two across it 1.75 each on average; O3's p orbital along the axis of Vzz holds 1.52 electrons, and the two across it 1.80 each on average. These counts move charge from anions to cations, so they compare only between sites with like neighbours, and to about 0.03 electron. In our tests such counts followed large changes of a gradient, but not always those of about 10%.", "The remaining notes are on the crystal's structure and ground state.", "Going by its formulas, the lowest mixture of competing phases holds more trivalent Eu than the crystal does. r²SCAN binds that ion too weakly, and so puts the crystal too low against that mixture.", "The magnetic order is undecided, since the lowest states are too close to rank with confidence.", "The gap depends on the order: in r²SCAN and on the same k-points, another state, with opposed spins and no net moment, has a gap that is 0.11 eV wider."]}, "run_times": {"this_property": ["r²SCAN single point with electric field gradients (12 atoms, 324 k-points, spin-polarised): 11 s on 16 vCPUs (AMD EPYC).", "r²SCAN single point (12 atoms, 324 k-points, spin-polarised): 27 s on 16 vCPUs (Intel Xeon).", "Together these used 10 vCPU-minutes."]}}